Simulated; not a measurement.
{"step": "CH2C(N)N* → CH2CN* + N*", "face": "NiSi(111)", "about": "Part of a network of reactions for the thermal atomic layer deposition of NiSi on itself. The slab was cut from the crystal at rev-vdW-DF2's lattice (a = 5.156, b = 3.364, c = 5.600 Å), and is 8.2 Å thick, with its lowest 57% of atoms held and Ni and Si outermost. In rev-vdW-DF2 it had the lowest surface energy, by only 1 to 3%, of 39 endings of 9 low-index faces that aren't polar, each in its smallest cell, at chemical potentials midway between those of the film's equilibria with its two neighbouring solids. In rev-vdW-DF2's tests of this slab with Cl, CO and an adatom, a finer k-mesh than the energies' moved an energy of adsorption by up to 0.01 eV (0.8%), a wider cell (where the site was the same) by 0.009 eV (0.7%), and more held layers by 0.03 eV (2.3%), where the percentages are of those energies' mean size.", "method": "Plane-wave PAW DFT in our DFT code. rev-vdW-DF2 made the structures and vibrations, from starts that learned potentials proposed, and r²SCAN+rVV10, optB88-vdW and RPBE are single points on those structures. optB88-vdW is close kin to rev-vdW-DF2, so their agreement shows little, and RPBE has no dispersion, so it binds large fragments too weakly. A star marks what is adsorbed. Each fragment is alone in its cell on a clean face, where a film that grows is crowded and rough. Energies are electronic, with no zero-point energy unless they say so. The slab is Ni42Si48, with its lowest 51 atoms held, in a cell of 1.16 nm² by 25 Å, with a dipole correction. Its k-mesh is 2×2 shifted for structures and 3×3 shifted for energies, which are extrapolated from a Gaussian smearing of 0.2 eV. Each energy had a search for lower electronic states. rev-vdW-DF2's also tested for a magnet, and the other methods have spin only where it found one. Wavenumbers are with the slab held still, so by the reduced mass the stretch of a bond to one of its atoms is too low, by up to about half where that atom is much the lighter. Reactants and products are each at their lowest found, and apart, from runs that aren't among those timed here. Atoms count as bonded within 1.22 times the sum of their covalent radii plus 0.1 Å, and hollows of different stacking aren't told apart.", "search": "The learned potential PET-MAD began 18 scans and 40 guesses with the bonds half made, and refined the lowest, which it also tried at 24 other places. Another learned potential climbed from 32 copies of the lowest tops. DFT tried 1 of the lowest paths, and a lower one may exist. Moves between sites and conformers are taken to be faster than the step. One calculator jumped between all these structures, which is the likely cause of any warning on its trajectory's energy.", "known_errors": ["Against 15 barriers of small molecules on Ru, Rh, Ir and NiAl, derived from measurements (three are those of functionals that match molecular beams, one of them RPBE), the mean absolute error was 0.41 eV (46% of the mean size) in rev-vdW-DF2, 0.50 (55%) in r²SCAN+rVV10, 0.35 (39%) in optB88-vdW and 0.16 (18%) in RPBE. On average rev-vdW-DF2 put the 7 from the gas 0.56 eV (77%) too low, the 5 splittings on the surface 0.29 eV (31%) too low and the 3 recombinations 0.28 eV (22%) too high. In rev-vdW-DF2, 29 differences between them of over 0.2 eV (0.87 on average) were 58% off, and 86% had the right sign. So rev-vdW-DF2 missed our pass mark (0.2 eV and 25%, with differences under 50% off and 85% right in sign). RPBE met it. Trends between faces are barely tested. No measured case had a halogen, a precursor or a large ligand, or was on Mo or a silicide.", "A random 162 steps were searched again on PET-MAD alone, about three times as hard and from another seed. In rev-vdW-DF2 its top was over 0.1 eV lower (about 14% of a typical barrier) in 24, and that much higher in 11. Only 10 of the lower ones were converged saddles that lead to the products, and those were at most 0.5 eV lower.", "As a test of the program alone, VASP made r²SCAN+rVV10 single points on the same structures for 1099 steps of smaller fragments without spin. Its barriers differed from our DFT code's by a mean 0.004 eV (0.6% of their mean size), and by at most 0.03."], "outcome": "The top is a saddle that was converged on DFT's forces, with a negative curvature along its mode. DFT relaxations from its two sides gave the structures before and after it. Those could stop at 0.05 eV/Å, so either may be a shelf and no true minimum.", "top_above_the_reactants_eV": {"rev-vdW-DF2": 1.4, "r²SCAN+rVV10": 1.47, "optB88-vdW": 1.36, "RPBE": 1.3, "range": "0.17 eV, 12% of their mean size (0.11 eV without RPBE)"}, "reaction_energy_eV": {"rev-vdW-DF2": 0.01, "r²SCAN+rVV10": 0.07, "optB88-vdW": -0.03, "RPBE": -0.05, "range": "0.12 eV, of values near zero (0.10 eV without RPBE)", "signs": "differ, but only by RPBE's"}, "rates": {"about": "By transition-state theory, at kT/h over the highest in free energy of the top and the two sides, with no tunnelling, diffusion or count of equivalent paths. Where two fragments meet, a constant is per site, and is to be multiplied by both coverages. The adsorbate's atoms vibrate harmonically on a rigid slab, with imaginary modes and those under 50 cm⁻¹ raised to that, which understates the entropy of what is loosely bound.", "°C": [200, 300, 400], "forward": {"rev-vdW-DF2_zero_point_change_to_the_top_eV": -0.09, "rev-vdW-DF2_prefactor_over_the_top_at_300_°C_per_s": "3.7e+13", "log10_rate_constant_per_s": {"rev-vdW-DF2": [-0.5, 2.1, 3.9], "r²SCAN+rVV10": [-1.2, 1.5, 3.4], "optB88-vdW": [0.0, 2.4, 4.2], "RPBE": [0.6, 3.0, 4.6], "range": [1.8, 1.5, 1.2], "range_without_RPBE": [1.2, 0.9, 0.8]}}, "backward": {"rev-vdW-DF2_zero_point_change_to_the_top_eV": -0.04, "rev-vdW-DF2_prefactor_over_the_top_at_300_°C_per_s": "2.7e+13", "log10_rate_constant_per_s": {"rev-vdW-DF2": [-1.0, 1.6, 3.4], "r²SCAN+rVV10": [-1.1, 1.5, 3.3], "optB88-vdW": [-1.0, 1.6, 3.4], "RPBE": [-0.6, 2.0, 3.7], "range": [0.5, 0.5, 0.4], "range_without_RPBE": [0.1, 0.1, 0.1]}}}, "in_rev-vdW-DF2": {"apart": {"CH2C(N)N*": "C to 1 Si; N to 1 Ni and 1 Si; N to 1 Ni and 2 Si", "CH2CN*": "C to 1 Ni; C to 1 Ni and 1 Si; N to 2 Si", "N*": "N to 3 Si"}, "along_the_path": {"before": {"eV_against_the_top_on_the_structures_mesh": -1.41, "parting_C4–N6_Å": 1.38, "bonded": "C to 1 Si; N to 1 Ni and 1 Si; N to 1 Ni and 2 Si"}, "top": {"eV_against_the_top_on_the_structures_mesh": 0.0, "parting_C4–N6_Å": 2.33, "bonded": "C to 1 Si; N to 1 Ni and 1 Si; N to 1 Ni and 2 Si"}, "after": {"eV_against_the_top_on_the_structures_mesh": -0.12, "parting_C4–N6_Å": 2.7, "bonded": "C to 1 Si; N to 1 Ni; N to 1 Ni and 2 Si"}}, "at_the_top": {"bonds_to_the_slab_Å": {"C1–Si(s)": [2.01], "N5–Ni(s)": [1.96], "N5–Si(s)": [2.01], "N6–Si(s)": [1.73, 1.75], "N6–Ni(s)": [2.12]}, "own_bonds_Å": {"C1–H2": 1.1, "C1–H3": 1.1, "C1–C4": 1.41, "C4–N5": 1.21}, "bader_charge_e": -2.79, "bader_charges_e": {"C1": -0.41, "H2": 0.07, "H3": 0.09, "C4": 0.83, "N5": -1.49, "N6": -1.9}, "work_function_eV": {"clean": 4.92, "with_it": 4.43}, "d_band_centre_of_the_bonded_atoms_when_clean_eV": -2.1, "largest_move_of_a_slab_atom_Å": 0.38, "wavenumbers_cm-1": "150i 179 194 274 283 341 379 464 515 682 758 964 986 1036 1367 1899 2956 3045", "structure_Å": "C1 0.00 0.00 1.80; H2 0.06 -0.93 2.40; H3 0.55 0.82 2.27; C4 -1.33 0.31 1.44; N5 -2.42 0.05 0.99; N6 -0.72 2.21 0.23; Si(s) 0.77 -0.30 -0.03; Si(s) -2.56 -1.50 -0.28; Ni(s) -3.90 0.65 -0.15; Ni(s) -0.09 1.24 -1.54; Si(s) -2.16 2.48 -0.67; Si(s) 0.83 2.91 -0.22"}}, "run_times": ["a search for a fragment's poses with the learned potential PET-MAD (96 atoms): 501 s on 16 vCPUs (Intel Xeon).", "a search for a step's saddles with the learned potential PET-MAD (96 atoms): 1,147 s on 16 vCPUs (AMD EPYC).", "rev-vdW-DF2 search for a saddle and its ends in our DFT code, with the learned potential PET-MAD choosing the steps (96 atoms): 421 s on 16 vCPUs (AMD EPYC).", "rev-vdW-DF2 relaxation of a slab in our DFT code (90 atoms): 40 s on 16 vCPUs (AMD EPYC).", "rev-vdW-DF2 single point on a slab in our DFT code, with a search for lower electronic states, 3 runs (90 to 96 atoms): 27 to 314 s each on 16 vCPUs (AMD EPYC).", "r²SCAN+rVV10 single point on a slab in our DFT code, with a search for lower electronic states, 2 runs (90 to 96 atoms): 126 to 200 s each on 16 vCPUs (AMD EPYC).", "optB88-vdW single point on a slab in our DFT code, with a search for lower electronic states, 2 runs (90 to 96 atoms): 44 to 85 s each on 16 vCPUs (AMD EPYC, Intel Xeon).", "RPBE single point on a slab in our DFT code, with a search for lower electronic states, 2 runs (90 to 96 atoms): 29 to 52 s each on 16 vCPUs (AMD EPYC).", "searches for saddles and their ends with a learned potential, and not DFT (96 atoms): 21 s on one shared H100.", "rev-vdW-DF2 force constants of an adsorbate by finite differences in our DFT code (96 atoms): 526 s on 16 vCPUs (AMD EPYC)."]}